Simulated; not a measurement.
{"formula": "Sc3AuN", "space_group": "Pm-3m", "property": "magnetic ground state among collinear orders", "method": {"name": "r²SCAN", "program": "dft", "known_error": "On metals with no moment on V to Ni or in an f shell in our tests, it told rightly whether a magnet has a net moment or is an antiferromagnet in 4 of 7, gave moments to 7 of 18 that have no magnetic order, and made weak magnets' moments several times too large. Its competing phases and elements may have used any of our builds. Put on one zero, their energies agreed within 0.13 meV per atom in nine of ten, but about one magnetic run in fifty ended in another state."}, "notes": ["The moments are spins alone, and a site's is that within a sphere whose radius is about 0.4 of its atom's shortest bond.", "The values with spin–orbit coupling rest on a further run, with no atom moved and the spins started along c. All the others leave it out."], "caution": "Some of these results are doubtful; see the notes after them.", "structure": {"cell": {"a": 4.383}, "sites": [["Sc", "3c", 0, 0.5, 0.5], ["Au", "1a", 0, 0, 0], ["N", "1b", 0.5, 0.5, 0.5]], "relaxed_in": "r²SCAN", "starting_structure": "a calculated one from the Open Quantum Materials Database"}, "values": {"magnetic_order": "ferromagnetic", "kind_of_order_is_decided_in_this_method": false, "net_moment_μB_per_formula_unit": 0.73, "magnetisation_T": 0.1, "site_moments_μB": {"Sc": 0.08, "Au": 0.05}, "spin_polarisation_at_fermi_level_percent": -68, "with_spin_orbit": {"net_spin_moment_μB_per_formula_unit": 0.69}, "without_it_on_the_same_k_points": {"net_spin_moment_μB_per_formula_unit": 0.95}, "list_of_orders": [{"order": "parallel spins", "energy_meV_per_magnetic_atom": 0}, {"order": "no moments", "energy_meV_per_magnetic_atom": 4.9}]}, "ground_state": {"method": "r²SCAN", "program": "dft", "energy_above_hull_meV_per_atom": 44}, "notes_on_the_results": {"notes": ["By their coarse meshes of k-points, the list's energies can be several meV off.", "The polarisation is averaged over about 0.1 eV, and is negative since it favours the minority spin.", "The crystal lies 44 meV per atom above another structure of this formula, one from OQMD in space group Imma.", "The magnetic order is undecided, since the lowest states are too close to rank with confidence. One of them has no moments, and the values are for another. The pairs that N bridges at over 140° are Sc–N–Sc at 4.38 Å (180°). DFT often gives a metal weak moments that the real one lacks, so this one's may not be real.", "This is the lowest state found from six collinear starts. The list's distances and energies, per Sc or Au atom, are from rougher runs with fewer k-points, on the structure relaxed from parallel spins. With the full k-points, and relaxed only where that promised a gain, the best other state lies 3.8 meV per Sc or Au atom higher."]}}